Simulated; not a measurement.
{"property": "core-level binding energies and their shifts (XPS)", "surface": "hydroxylated α-Al₂O₃(0001), with 15.3 bridging OH per nm²", "species": "PhSH (benzenethiol), adsorbed whole. No atom of it is within bonding distance of the surface. It donates 1 hydrogen bond and accepts 1 hydrogen bond.", "structure_from": "r²SCAN+rVV10 in our DFT code relaxed it, after a search with a learned potential. It's the lowest structure found in which the adsorbate stays whole, and its reactions, which may lead lower, weren't searched for. In that functional it lies at -0.77 eV from the clean slab and the free adsorbate.", "series": ["Core levels after adsorption of H2S and the thiols, RSH, on hydroxylated α-Al₂O₃(0001), with 15.3 bridging OH per nm², changing the group R", "Core levels after adsorption of substituted benzenes on hydroxylated α-Al₂O₃(0001), with 15.3 bridging OH per nm², changing the substituent", "Core levels after adsorption of PhSH on hydroxylated crystalline oxides, changing the oxide", "Core levels after adsorption of PhSH on the metals, nitrides and oxides that meet in selective deposition, changing the surface"], "slab": "The slab was cut from the bulk crystal, with 4 Al–O₃–Al layers, of which the lowest is held. Each outer Al was replaced by three H. Its back is bare and relaxed. Here its cell has 49 Al, 84 O, 27 H, S and 6 C in all, on 1.37 nm², which makes 0.73 of the added species per nm².", "definition": "A binding energy is the energy that takes one electron out of that atom's core shell, with the other electrons relaxed and the nuclei held, as in the main line of an X-ray photoelectron spectrum (XPS). It counts from the clean face's vacuum level, with the substrate's own lines held where they are on the clean face, as spectra are aligned in practice. A measured spectrum counts from the sample's Fermi level, and so lies several eV lower, so it's the distances between the lines here, the substrate's included, that compare with one. A shift is this line less the other, so that a positive one is a higher binding energy. Its initial-state part is the change in the depth of the shell's Kohn–Sham level without a hole, and its final-state part is the rest, which is negative where the hole is better screened. Satellites, multiplets and vibrations are left out.", "method": "Plane-wave PAW DFT in VASP 6.6.1, in r²SCAN, HSE06 and PBEsol, all on that one structure, with a cutoff of 450 eV, real-space projectors, Gaussian smearing of 0.05 eV, the Γ point, and the Coulomb kernel cut off across the vacuum. The PAW files are Al_GW, O, H, S_GW and C. Each energy is the difference of two self-consistent total energies, with and without the hole (ΔSCF). The hole is spherical and has no spin, and the rest of the core is frozen. The runs have no spin. The electron leaves the slab. Our own classical correction turns the thin slab, with a hole in every cell, into a thick solid with one hole. It treats the hole as a charge in a layered dielectric (after Komsa and Pasquarello, Phys. Rev. Lett. 110, 095505, 2013), whose permittivity is the slab's own answer to a field in r²SCAN. With a hole the bands' fillings are held, with few or no empty bands, so VASP's warnings of too few bands and of their order are expected. The energy is minimised until a step gains under 3 meV, or for at most 16 steps (twice, if those still gain over 30), in PBEsol from the ground state's orbitals, and then in each other functional from the last one's. That aims at the state which grows out of the ground state, though where the hole pulls an empty level down, electrons can drift into it. Charges are Bader's, from critic2, and count the hole's own. They're only a rough guide to a shift, since a hole makes its atom's basin swell, and the border between two atoms of one element moves easily. So a species' gain of Bader electrons overstates what the hole draws from the slab, most of all where its atom is bonded to the surface. A bond here is a distance within about 0.4 Å of the sum of two covalent radii.", "scale": "The calculation gives only differences, so each functional is made to match one measured line of each element, which no shift depends on: S 2p3/2 at 170.2 eV in H2S gas (as given by Jolly, 1980); C 1s at 290.84 eV in CH4 gas (as given by Wang and Chong, 2025); Al 2p3/2 at 72.7 eV from the Fermi level in aluminium (as given by Preobrajenski et al., 2021), with HSE06 made to match r²SCAN on AlCl3 gas instead; O 1s at 539.9 eV in H2O gas (as given by Ozaki et al., 2016). ", "known_errors": "Our lab check was on OH, water and small molecules on oxides, half of them on TiO₂. r²SCAN missed 14 measured shifts between two lines of one element in one sample by 0.30 eV on average, or 11% of their mean size (HSE06 by 0.31 eV and PBEsol by 0.29 eV), and by 1.1 at most, and had the right sign in 14 of the 14 of 0.2 eV or more. It missed 4 distances between lines of unlike elements by 0.34 eV on average, or 0.16% (HSE06 by 0.26 eV and PBEsol by 0.53 eV), and by 0.5 at most. That met our own marks. It had no case like this one, with such a species on this sort of substrate, so these values' errors may be larger. The scale of Al is set in a metallic crystal, and carries over to other materials less well. On such scales r²SCAN's binding energies of gases were off from measurements by -0.1 to +0.1 eV for Sn, -1.2 to -0.3 eV for Ti, -1.1 to -0.3 eV for Cr, +0.3 to +0.4 eV for Fe and +0.2 to +0.9 eV for Co (at most 0.3%), and no other element was tested. A distance between such a line and another element's has that error too, and shifts between like compounds should be surer. On the molecules by which we chose the PAW files, r²SCAN's shifts differed on average from those of all-electron PySCF, whose whole core relaxes, by 0.29 eV for S (6%; 6 molecules; 0.05 eV in the final-state part alone), 0.05 eV for C (1%; 10 molecules; 0.03 eV in the final-state part alone), 0.15 eV for Al (6%; 6 molecules; 0.09 eV in the final-state part alone) and 0.03 eV for O (2%; 8 molecules; 0.05 eV in the final-state part alone). In tests on a few insulators and semiconductors, a line moved by 0.03 eV on average and 0.16 at most with the holes twice as far apart, at the same coverage (21 holes, in PBEsol); by 0.03 eV on average and 0.10 at most with a thicker slab (9 holes, in PBEsol); by 0.01 eV on average and 0.08 at most with a finer k-mesh (15 holes, in PBEsol); by 0.03 eV on average and 0.13 at most with a cutoff of 600 eV and exact projectors (9 holes, in r²SCAN). Between our thin slabs of one compound, the distance of the substrate's own lines from each other varies by up to about 0.4 eV (0.7 in SrTiO₃). No shift of a surface species from a free molecule was checked against measurements, and such a one also has the error of the face's vacuum level. The lines are for this coverage, and include the field of the species in the other cells. In three PBEsol tests outside metals, a quarter of the coverage moved a line by 0.14 to 0.37 eV, or 14 to 27% of the species' change to the vacuum level. A line also depends on its structure: bonds 0.02 Å shorter moved one molecule's Hf 4f by 0.22 eV.", "substrate": {"about": "Its own lines are of a hole on one atom near the clean slab's middle, which is only 4 Å under its outermost atoms, moved by their initial-state shifts to the mean of that element's atoms there.", "binding_energy_eV": {"Al 2p3/2": {"r²SCAN": 77.52, "HSE06": 77.42, "PBEsol": 77.28}, "O 1s": {"r²SCAN": 534.24, "HSE06": 534.16, "PBEsol": 534.34}}, "standard_deviation_of_those_atoms'_levels_in_r²SCAN_eV": {"Al": 0.13, "O": 0.04}, "electronic_permittivity_in_the_slab's_middle_in_r²SCAN": 3.1, "change_of_the_vacuum_level_from_the_clean_face's_in_r²SCAN_eV": 0.29}, "lines": [{"line": "S 2p3/2", "atom": "S1", "which_is": "S in PhSH (which has no bond to the surface), bonded to H and C", "atoms_like_it_with_itself": 1, "bond_lengths_ang": {"H": [1.35], "C": [1.77]}, "hydrogen_bonds": ["accepted from O, 2.46 Å from the H", "donated to O, 2.16 Å from the H"], "height_over_the_clean_face's_outermost_heavy_atom_ang": 3.0, "binding_energy_eV": {"r²SCAN": 167.9, "HSE06": 167.94, "PBEsol": 167.89}, "shifts": [{"from": "free PhSH's S bonded to H and C", "eV": {"r²SCAN": -1.5, "HSE06": -1.48, "PBEsol": -1.54}, "initial-state_part_in_r²SCAN_eV": -0.55, "final-state_part_in_r²SCAN_eV": -0.95}], "in_r²SCAN": {"bader_charge_without_and_with_the_hole_e": [-0.01, -0.04], "species'_gain_of_bader_electrons_with_the_hole": 0.12, "correction_for_the_hole's_images_already_included_eV": 2.58}}, {"line": "C 1s", "atom": "C2", "which_is": "C in PhSH (which has no bond to the surface), bonded to 2 C and S", "atoms_like_it_with_itself": 1, "bond_lengths_ang": {"C": [1.4, 1.4], "S": [1.77]}, "height_over_the_clean_face's_outermost_heavy_atom_ang": 3.1, "binding_energy_eV": {"r²SCAN": 290.05, "HSE06": 290.11, "PBEsol": 290.11}, "shifts": [{"from": "free PhSH's C bonded to 2 C and S", "eV": {"r²SCAN": -1.1, "HSE06": -1.1, "PBEsol": -1.14}, "initial-state_part_in_r²SCAN_eV": -0.27, "final-state_part_in_r²SCAN_eV": -0.83}], "in_r²SCAN": {"bader_charge_without_and_with_the_hole_e": [-0.21, -1.24], "species'_gain_of_bader_electrons_with_the_hole": 0.09, "correction_for_the_hole's_images_already_included_eV": 2.61}}, {"line": "C 1s", "atom": "C3", "which_is": "C in PhSH (which has no bond to the surface), bonded to H and 2 C", "atoms_like_it_with_itself": 5, "bond_lengths_ang": {"H": [1.08], "C": [1.39, 1.4]}, "height_over_the_clean_face's_outermost_heavy_atom_ang": 3.1, "binding_energy_eV": {"r²SCAN": 289.4, "HSE06": 289.45, "PBEsol": 289.43}, "shifts": [{"from": "free PhSH's C bonded to H and 2 C (the mean of 5 such atoms, at 290.27 eV in r²SCAN, which lie from 290.09 to 290.37)", "eV": {"r²SCAN": -0.87, "HSE06": -0.87, "PBEsol": -0.91}, "initial-state_part_in_r²SCAN_eV": -0.04, "final-state_part_in_r²SCAN_eV": -0.83}], "in_r²SCAN": {"bader_charge_without_and_with_the_hole_e": [-0.01, -1.22], "species'_gain_of_bader_electrons_with_the_hole": 0.08, "correction_for_the_hole's_images_already_included_eV": 2.62}}], "agreement_of_the_functionals": {"shifts_whose_sign_they_agree_on": 3, "shifts_whose_sign_they_disagree_on": 0, "their_mean_span": "0.05 eV, or 4% of the shifts' mean size"}, "structure": {"about": "In Å, with z along the outward normal. The atoms with lines are numbered, and the rest of the species and the slab's nearest atoms follow.", "cell_ang": [[12.576, 0.0, 0.0], [-6.288, 10.891, 0.0], [0.0, 0.0, 20.0]], "atoms": ["S1 0.00 0.00 0.00", "C2 1.40 -1.09 0.05", "C3 1.19 -2.46 0.15", "C 2.70 -0.59 0.04", "C 3.78 -1.46 0.12", "C 3.58 -2.83 0.21", "C 2.27 -3.33 0.23", "H 0.48 0.78 -1.00", "H 2.87 0.48 -0.04", "H 4.79 -1.06 0.11", "H 4.42 -3.51 0.25", "H 2.10 -4.40 0.31", "H 0.18 -2.85 0.12", "O 1.26 0.53 -3.00", "H -1.10 -0.48 -2.15", "H 3.31 -1.98 -2.17", "H 1.69 -0.31 -2.83", "H 2.28 -3.99 -2.15", "H 5.85 -0.86 -2.16", "O -0.70 2.40 -3.01", "H 2.41 2.55 -2.21", "O -1.42 -0.25 -3.03", "Al -0.29 0.87 -3.90", "H 0.06 3.01 -2.99", "H 0.97 -1.84 -2.91", "O 0.15 -2.32 -2.98", "O 3.79 0.88 -3.03", "O 2.98 -1.73 -3.04", "O 4.64 -3.78 -3.01", "O 5.70 -1.14 -3.06", "H -0.15 -5.22 -2.20", "H -2.21 -2.41 -2.16", "O 2.12 -4.23 -3.07", "O 2.14 2.91 -3.05", "H 5.39 -3.16 -2.98", "H 4.54 1.50 -3.00"]}, "run_times": ["the ground state of a slab in VASP, in PBEsol and then r²SCAN and then HSE06, with its answer to a field (167 atoms): 1,636 s on 16 vCPUs (AMD EPYC).", "a core hole of a slab in VASP, in PBEsol and then r²SCAN and then HSE06, 3 runs (167 atoms): 950 to 1,326 s each on 16 vCPUs (AMD EPYC, Intel Xeon)."]}